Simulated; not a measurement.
{"step": "CH3CHCH2* → CH2CHCH2* + H*", "face": "Ni(111)", "about": "Part of a network of reactions for the thermal atomic layer deposition of Ni on itself. The slab was cut from the crystal at rev-vdW-DF2's lattice (a = 3.497 Å), and is 6.1 Å thick, with its lowest 50% of atoms held. It's a magnet in rev-vdW-DF2, with up to 0.7 μB on an atom, and the learned potentials that proposed its structures take no spin. In rev-vdW-DF2's tests of this slab with Cl, CO and an adatom, a finer k-mesh than the energies' moved an energy of adsorption by up to 0.01 eV (0.8%), a wider cell (where the site was the same) by 0.007 eV (0.4%), and more held layers by 0.01 eV (0.6%), where the percentages are of those energies' mean size. r²SCAN+rVV10 makes the clean slab a stronger magnet than rev-vdW-DF2 does (0.81 μB an atom against 0.65), and can stand apart on it: counted from CH₄ and H₂, it puts a C atom 0.48 eV higher, against at most 0.13 on the pure metals without spin.", "method": "Plane-wave PAW DFT in our DFT code. rev-vdW-DF2 made the structures and vibrations, from starts that learned potentials proposed, and r²SCAN+rVV10, optB88-vdW and RPBE are single points on those structures. optB88-vdW is close kin to rev-vdW-DF2, so their agreement shows little, and RPBE has no dispersion, so it binds large fragments too weakly. A star marks what is adsorbed. Each fragment is alone in its cell on a clean face, where a film that grows is crowded and rough. Energies are electronic, with no zero-point energy unless they say so. The slab is Ni64, with its lowest 32 atoms held, in a cell of 0.85 nm² by 22.5 Å, with a dipole correction. Its k-mesh is 2×2 shifted for structures and 3×3 shifted for energies, which are extrapolated from a Gaussian smearing of 0.2 eV. Each energy had a search for lower electronic states. rev-vdW-DF2's also tested for a magnet, and the other methods have spin only where it found one. Wavenumbers are with the slab held still, so by the reduced mass the stretch of a bond to one of its atoms is too low, by up to about half where that atom is much the lighter. Reactants and products are each at their lowest found, and apart, from runs that aren't among those timed here. Free molecules and solids were relaxed in rev-vdW-DF2 too, in cells and meshes of their own, and each method has one cutoff for them and the slab. Atoms count as bonded within 1.22 times the sum of their covalent radii plus 0.1 Å, and hollows of different stacking aren't told apart.", "search": "The learned potential PET-MAD began 18 scans and 40 guesses with the bonds half made, and refined the lowest, which it also tried at 24 other places. Another learned potential climbed from 32 copies of the lowest tops. DFT tried 3 of the lowest paths, and a lower one may exist. Moves between sites and conformers are taken to be faster than the step. One calculator jumped between all these structures, which is the likely cause of any warning on its trajectory's energy.", "known_errors": ["Against 15 barriers of small molecules on Ru, Rh, Ir and NiAl, derived from measurements (three are those of functionals that match molecular beams, one of them RPBE), the mean absolute error was 0.41 eV (46% of the mean size) in rev-vdW-DF2, 0.50 (55%) in r²SCAN+rVV10, 0.35 (39%) in optB88-vdW and 0.16 (18%) in RPBE. On average rev-vdW-DF2 put the 7 from the gas 0.56 eV (77%) too low, the 5 splittings on the surface 0.29 eV (31%) too low and the 3 recombinations 0.28 eV (22%) too high. In rev-vdW-DF2, 29 differences between them of over 0.2 eV (0.87 on average) were 58% off, and 86% had the right sign. So rev-vdW-DF2 missed our pass mark (0.2 eV and 25%, with differences under 50% off and 85% right in sign). RPBE met it. Trends between faces are barely tested. No measured case had a halogen, a precursor or a large ligand, or was on Mo or a silicide.", "A random 162 steps were searched again on PET-MAD alone, about three times as hard and from another seed. In rev-vdW-DF2 its top was over 0.1 eV lower (about 14% of a typical barrier) in 24, and that much higher in 11. Only 10 of the lower ones were converged saddles that lead to the products, and those were at most 0.5 eV lower.", "As a test of the program alone, VASP made r²SCAN+rVV10 single points on the same structures for 1099 steps of smaller fragments without spin. Its barriers differed from our DFT code's by a mean 0.004 eV (0.6% of their mean size), and by at most 0.03."], "outcome": "The top is a saddle that was converged on DFT's forces, with a negative curvature along its mode. DFT relaxations from its two sides gave the structures before and after it. Those could stop at 0.05 eV/Å, so either may be a shelf and no true minimum.", "top_above_the_reactants_eV": {"rev-vdW-DF2": 0.47, "r²SCAN+rVV10": 0.58, "optB88-vdW": 0.53, "RPBE": 0.6, "range": "0.13 eV, 24% of their mean size (0.11 eV without RPBE)"}, "top_above_the_free_molecule_eV": {"rev-vdW-DF2": -0.64, "r²SCAN+rVV10": -0.73, "optB88-vdW": -0.51, "RPBE": 0.55, "range": "1.28 eV, 211% of their mean size (0.22 eV without RPBE)", "signs": "differ, but only by RPBE's"}, "reaction_energy_eV": {"rev-vdW-DF2": -0.25, "r²SCAN+rVV10": -0.3, "optB88-vdW": -0.12, "RPBE": 0.08, "range": "0.38 eV, 203% of their mean size (0.18 eV without RPBE)", "signs": "differ, but only by RPBE's"}, "rates": {"about": "By transition-state theory, at kT/h over the highest in free energy of the top and the two sides, with no tunnelling, diffusion or count of equivalent paths. Where two fragments meet, a constant is per site, and is to be multiplied by both coverages. The adsorbate's atoms vibrate harmonically on a rigid slab, with imaginary modes and those under 50 cm⁻¹ raised to that, which understates the entropy of what is loosely bound.", "°C": [200, 300, 400], "forward": {"rev-vdW-DF2_zero_point_change_to_the_top_eV": -0.13, "rev-vdW-DF2_prefactor_over_the_top_at_300_°C_per_s": "6.9e+12", "log10_rate_constant_per_s": {"rev-vdW-DF2": [9.1, 9.8, 10.3], "r²SCAN+rVV10": [8.0, 8.9, 9.5], "optB88-vdW": [8.5, 9.3, 9.9], "RPBE": [7.8, 8.7, 9.4], "range": [1.3, 1.1, 0.9], "range_without_RPBE": [1.1, 0.9, 0.8]}}, "backward": {"rev-vdW-DF2_zero_point_change_to_the_top_eV": 0.03, "rev-vdW-DF2_prefactor_over_the_top_at_300_°C_per_s": "2.4e+13", "log10_rate_constant_per_s": {"rev-vdW-DF2": [5.3, 6.8, 7.8], "r²SCAN+rVV10": [3.6, 5.4, 6.6], "optB88-vdW": [6.1, 7.4, 8.3], "RPBE": [7.4, 8.5, 9.3], "range": [3.8, 3.1, 2.7], "range_without_RPBE": [2.5, 2.0, 1.7]}}, "from_the_gas": {"about": "Of an ideal gas that is trapped at every collision, and then either leaves or takes this step, on 15 sites a nm².", "collisions_per_site_and_s_at_10_Pa": [12000.0, 11000.0, 10000.0], "log10_chance_per_collision": {"rev-vdW-DF2": [0.0, 0.0, 0.0], "r²SCAN+rVV10": [0.0, 0.0, 0.0], "optB88-vdW": [0.0, 0.0, -0.2], "RPBE": [-9.3, -8.4, -7.7], "range": [9.3, 8.4, 7.7], "range_without_RPBE": [0.0, 0.0, 0.2]}}}, "in_rev-vdW-DF2": {"apart": {"CH3CHCH2*": "C to 3 Ni; C to 1 Ni", "CH2CHCH2*": "C to 3 Ni (×2); C to 1 Ni", "H*": "H to 3 Ni"}, "along_the_path": {"before": {"eV_against_the_top_on_the_structures_mesh": -0.44, "parting_C6–H7_Å": 1.1, "bonded": "C to 3 Ni; C to 1 Ni"}, "top": {"eV_against_the_top_on_the_structures_mesh": 0.0, "parting_C6–H7_Å": 1.44, "bonded": "C to 1 Ni (×3); H to 1 Ni"}, "after": {"eV_against_the_top_on_the_structures_mesh": -0.64, "parting_C6–H7_Å": 2.95, "bonded": "C to 2 Ni (×2); C to 1 Ni; H to 3 Ni"}}, "at_the_top": {"bonds_to_the_slab_Å": {"C1–Ni(s)": [1.97], "C4–Ni(s)": [2.17], "C6–Ni(s)": [2.07], "H7–Ni(s)": [1.59]}, "own_bonds_Å": {"C1–H2": 1.09, "C1–H3": 1.1, "C1–C4": 1.45, "C4–H5": 1.11, "C4–C6": 1.47, "C6–H8": 1.09, "C6–H9": 1.1}, "bader_charge_e": -0.21, "bader_charges_e": {"C1": -0.12, "H2": 0.04, "H3": 0.03, "C4": -0.14, "H5": 0.03, "C6": -0.11, "H7": -0.04, "H8": 0.06, "H9": 0.05}, "work_function_eV": {"clean": 5.33, "with_it": 4.4}, "d_band_centre_of_the_bonded_atoms_when_clean_eV": -1.46, "moment_of_the_cell_μB": {"clean": 41.45, "with_it": 40.37}, "largest_move_of_a_slab_atom_Å": 0.18, "wavenumbers_cm-1": "823i 88 91 118 283 309 390 437 526 661 858 891 910 922 1031 1100 1126 1181 1304 1403 1417 1594 2809 2980 2983 3058 3061", "structure_Å": "C1 0.00 0.00 2.08; H2 0.14 1.03 2.43; H3 -0.87 -0.50 2.51; C4 1.19 -0.79 1.90; H5 2.16 -0.25 2.03; C6 1.24 -2.22 2.25; H7 1.17 -3.27 1.27; H8 2.19 -2.55 2.68; H9 0.37 -2.58 2.81; Ni(s) -0.14 0.05 0.11; Ni(s) 1.14 -2.12 0.18"}}, "notes": ["No barrier was sought between the gas and its adsorbed state."], "run_times": ["a search for a fragment's poses with the learned potential PET-MAD (73 atoms): 313 s on 16 vCPUs (AMD EPYC).", "a search for a step's saddles with the learned potential PET-MAD (73 atoms): 671 s on 16 vCPUs (AMD EPYC).", "rev-vdW-DF2 search for a saddle and its ends in our DFT code, with the learned potential PET-MAD choosing the steps (73 atoms): 1,723 s on 16 vCPUs (AMD EPYC).", "rev-vdW-DF2 relaxation of a slab in our DFT code (64 atoms): 78 s on 16 vCPUs (AMD EPYC).", "rev-vdW-DF2 single point on a slab in our DFT code, with a search for lower electronic states, 3 runs (64 to 73 atoms): 145 to 182 s each on 16 vCPUs (AMD EPYC, Intel Xeon).", "r²SCAN+rVV10 single point on a slab in our DFT code, with a search for lower electronic states, 2 runs (64 to 73 atoms): 550 to 1,015 s each on 16 vCPUs (Intel Xeon).", "optB88-vdW single point on a slab in our DFT code, with a search for lower electronic states, 2 runs (64 to 73 atoms): 158 to 675 s each on 16 vCPUs (AMD EPYC, Intel Xeon).", "RPBE single point on a slab in our DFT code, with a search for lower electronic states, 2 runs (64 to 73 atoms): 316 to 413 s each on 16 vCPUs (Intel Xeon).", "searches for saddles and their ends with a learned potential, and not DFT (73 atoms): 20 s on one shared H100.", "rev-vdW-DF2 force constants of an adsorbate by finite differences in our DFT code, 2 runs (73 atoms): 648 to 1,163 s each on 16 vCPUs (AMD EPYC, Intel Xeon)."]}